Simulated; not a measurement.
{"formula": "BaGa(BO3)F2", "space_group": "P6_3/m", "property": "point defect", "of": {"defect": "Cl on O's site"}, "method": {"name": "r²SCAN supercell at one k-point, searched from several starting structures in PBEsol, relaxed in VASP, given its energies by single points in our DFT code, corrected for its size, and set against HSE06's band edges", "program": "VASP 6.6.1 for the supercells' structures, with our DFT code for their energies, our DFT code for the band edges and the permittivity, and pydefect 0.10.1 for the correction", "known_error": "Twenty donors' levels were 0.15 eV from measured ones on average, but the seven deeper than 0.1 eV were 0.4 off and the worst 1.4; formation energies were 0.5 eV off for Schottky and Frenkel pairs, nearly all in halides, and a like calculation of neutral oxygen vacancies was 0.8 eV off. All those tests but the oxygen vacancies' had VASP's energies for the supercells, and not our DFT code's. The cells weren't relaxed again in our DFT code, which would usually change the energies only slightly."}, "notes": ["Charges from +1 to −1 were calculated, in a supercell of 64 atoms whose images lie 9.6 Å apart. There, at one mean-value k-point, away from Γ, VASP relaxed nine defect structures with PBEsol, and then, with r²SCAN, the best at each charge that the defect held. A relaxation stops, often at its first step in the second functional, once it is predicted to gain under 4 meV more in the first or 8 meV in the second, and that gain is counted. One that runs out of steps may have up to 50 meV left. The size correction (after Kumagai and Oba) uses a static permittivity of 9.4 to 10.1 by axis.", "The remaining notes are on the crystal's structure and ground state.", "The gap in r²SCAN is typically 20 to 30% too narrow, by our tests."], "caution": "Some of these results are doubtful; see the notes after them.", "structure": {"cell": {"a": 4.894, "c": 9.579}, "sites": [["Ba", "2b", 0, 0, 0], ["Ga", "2c", "1/3", "2/3", 0.25], ["B", "2d", "2/3", "1/3", 0.25], ["O", "6h", 0.3753, 0.0652, 0.25], ["F", "4f", "1/3", "2/3", 0.0457]], "relaxed_in": "r²SCAN", "starting_structure": "a measured one from the Crystallography Open Database"}, "values": {"host_band_gap_eV": 7.21, "stable_charges": [1, -1], "transition_levels": [{"charges": "+1/-1", "above_valence_band_eV": 5.77, "below_conduction_band_eV": 1.44}], "formation_energy_with_fermi_level_at_valence_band_top_eV": {"+1": -1.16, "0": 5.19, "-1": 10.38}, "formation_energy_with_fermi_level_in_mid_gap_eV": 2.45, "growth_for_these_energies": {"favours_the_defect": "most", "chemical_potentials_from_elements_at_0_K_eV": {"Cl": -2.23, "O": -3.51}, "in_equilibrium_with": ["solid BaB₂O₃F₂ from our own calculations", "solid GaO from our own calculations", "solid BaClF from the Materials Project", "solid BaGaF₅ from the Materials Project", "solid Ga₆(BO₃)₅F₃ (structure by analogy)"]}}, "ground_state": {"method": "r²SCAN", "program": "our DFT code", "energy_above_hull_meV_per_atom": 0, "magnetic_order": "none"}, "notes_on_the_results": {"notes": ["Aligned by the mean electrostatic potential, HSE06's valence-band top lies 0.86 eV below r²SCAN's, and its conduction-band bottom 0.37 eV above r²SCAN's, whose gap is 5.98 eV with the supercell's settings. Unless it is said below, a deep level stays put while those edges move, so its depth changes by that edge's shift.", "The formation energies and levels are from single points in our DFT code with r²SCAN, at the same k-point, on the structures that VASP relaxed: the perfect cell's and the defect's at charges of +1, 0 and −1. The elements' energies are our DFT code's too, as the chemical potentials are. The structures, the spins and the orbitals that decide which states count are VASP's. So are r²SCAN's own gap and band edges above.", "The level (+1/−1) takes more than one electron at once (negative U), and there the charge 0 lies 0.57 eV higher.", "At a charge of +1, it has 1 B at 1.84 Å and 1 Ga at 2.32 Å, where O had 1 B at 1.37 Å and 1 Ga at 1.86 Å. At a charge of −1, it has 1 B at 1.81 Å and 1 Ga at 2.52 Å, where O had 1 B at 1.37 Å and 1 Ga at 1.86 Å, and one F atom has moved 1.1 Å away from the defect's site.", "Cl₂, F₂ and O₂ are taken as no richer than at 1000 K and 1 bar, and all else is at 0 K. With the Fermi level less than 1.16 eV above the valence-band top its energy is below zero, so it would form until it had pushed the Fermi level back.", "Only the nearest neighbours are listed, so longer bonds may be left out. HSE06 often makes so wide a gap too narrow, by a few tenths of an eV or, in the widest, by over 2 eV, so levels may lie further from one edge or both than is given, and one just inside the true gap may be missed. The edges' error also passes into the formation energies of charged states, and of those with a shallow or localised carrier."]}, "run_times": {"this_property": ["Our DFT code, r²SCAN single point, 5 runs: from 12 s (16 atoms, 75 k-points) to 33 s (64 atoms, 1 k-point, spin-polarised) on 4 vCPUs, summing to 1.7 min.", "Our DFT code, HSE06 single point with band energies (16 atoms, 32 k-points, bands at 1 k-point): 29 s on 16 vCPUs (AMD EPYC).", "Our DFT code, r²SCAN single point with band energies (16 atoms, 108 k-points, bands at 4 k-points): 19 s on 4 vCPUs (Intel Xeon).", "Our DFT code, r²SCAN DFPT Γ-point phonons, permittivity and Born charges with their ground state (16 atoms, 75 k-points, further k-points of its own for the field's response): 20 s on 16 vCPUs (AMD EPYC).", "pydefect, finite-size charge corrections, 8 runs: 2 to 4 s each on 4 vCPUs, summing to 20 s.", "Its runs, timed or not, include those on the perfect crystal, and any on an element, but not those behind its hull of competing phases."]}}